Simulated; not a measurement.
{"formula": "Sr2HfSnO6", "space_group": "P2_1/c", "property": "Seebeck coefficient against doping and temperature", "of": {"carriers": "electrons"}, "method": {"name": "Boltzmann equation at a constant relaxation time, on r²SCAN's bands with spin–orbit coupling", "program": "The DFT code and BoltzTraP2 26.3.1", "known_error": "In our only tests with gaps over 1 eV in r²SCAN, on three oxides and TiCoSb, whose gaps reach 2.2 eV, it fell short of all 14 measured coefficients, typically by a third. Our checks add no k-points between the lines that a note describes, so a value can occasionally be off by several times what they show, above all where many bands cross near an edge, as in a supercell."}, "notes": ["Each mass is that of one parabolic band with as many electrons and the same conductivity or Seebeck coefficient.", "The values without an axis are for grains of all orientations side by side. In so low a symmetry the axes are the conductivity's principal ones, which are found anew at each doping and temperature.", "While one sign of carrier conducts, the coefficient depends on how the relaxation time changes with energy, and not on its length. The second set of values has scattering in proportion to the density of states, which in doped crystals missed measurements by more, nearly always falling short, and sometimes had the wrong sign.", "Doping only moves the Fermi level in the static crystal's bands, which is crude at 10²¹ per cm³. Phonon drag and polarons are left out, and whether the crystal can be so doped or so heated isn't calculated.", "The remaining notes are on the crystal's structure and ground state.", "The gap in r²SCAN is typically 20 to 30% too narrow, by our tests."], "caution": "The crystal's structure or ground state is in some doubt; see the notes after the results.", "structure": {"cell": {"a": 5.745, "b": 5.762, "c": 9.949, "beta": 125.24}, "sites": [["Sr", "4e", 0.2556, 0.0246, 0.7504], ["Hf", "2a", 0, 0, 0], ["Sn", "2d", 0.5, 0, 0.5], ["O", "4e", 0.1854, 0.0128, 0.2508], ["O", "4e", 0.2549, 0.7189, 0.0346], ["O", "4e", 0.3156, 0.2202, 0.0341]], "relaxed_in": "r²SCAN", "starting_structure": "a calculated one from the Alexandria database"}, "values": {"net_doping_per_cm3": [1e+18, 1e+19, 1e+20, 1e+21], "seebeck_coefficient_microvolt_per_K": {"300 K": [-380, -193, -88, -39], "600 K": [-509, -318, -172, -76], "900 K": [-606, -411, -238, -106]}, "seebeck_coefficient_with_scattering_by_density_of_states_microvolt_per_K": {"300 K": [-329, -144, -2, -14], "600 K": [-414, -220, -55, -23], "900 K": [-480, -284, -108, -31]}, "seebeck_coefficient_by_axis_microvolt_per_K": {"best conducting": {"300 K": [-380, -193, -87, -40], "600 K": [-508, -317, -170, -77], "900 K": [-604, -409, -235, -107]}, "second": {"300 K": [-380, -193, -88, -39], "600 K": [-510, -318, -173, -74], "900 K": [-607, -412, -239, -105]}, "third": {"300 K": [-380, -193, -88, -39], "600 K": [-510, -318, -173, -76], "900 K": [-607, -412, -238, -106]}}, "conductivity_over_relaxation_time_1e18_per_ohm_m_s": {"300 K": [0.068, 0.67, 6.0, 44], "600 K": [0.062, 0.62, 5.6, 43], "900 K": [0.055, 0.54, 5.1, 40]}, "conductivity_over_relaxation_time_by_axis_1e18_per_ohm_m_s": {"best conducting": {"300 K": [0.07, 0.69, 6.2, 45], "600 K": [0.064, 0.63, 5.7, 43], "900 K": [0.055, 0.55, 5.2, 41]}, "second": {"300 K": [0.067, 0.67, 6.0, 44], "600 K": [0.062, 0.61, 5.6, 42], "900 K": [0.054, 0.54, 5.1, 40]}, "third": {"300 K": [0.067, 0.66, 5.9, 44], "600 K": [0.061, 0.61, 5.6, 42], "900 K": [0.054, 0.54, 5.1, 40]}}, "fermi_level_above_the_conduction_band_bottom_eV": {"300 K": [-0.05, 0.02, 0.16, 0.39], "600 K": [-0.16, -0.03, 0.13, 0.38], "900 K": [-0.31, -0.13, 0.07, 0.36]}, "conductivity_mass_in_electron_masses": {"300 K": [0.41, 0.42, 0.47, 0.64], "600 K": [0.45, 0.46, 0.5, 0.66], "900 K": [0.52, 0.52, 0.55, 0.7]}, "seebeck_mass_in_electron_masses": {"300 K": [0.41, 0.42, 0.67, 1.3], "600 K": [0.56, 0.59, 0.81, 1.3], "900 K": [0.8, 0.81, 0.95, 1.3]}, "highest_power_factor_over_relaxation_time_1e10_W_per_m_K2_s": {"300 K": 8.2, "600 K": 26, "900 K": 46}, "doping_at_that_power_factor_per_cm3": {"300 K": 4e+20, "600 K": 6e+20, "900 K": 7e+20}, "seebeck_coefficient_at_that_power_factor_microvolt_per_K": {"300 K": -63, "600 K": -100, "900 K": -126}, "with_a_coefficient_of_at_least_100_microvolt_per_K": {"highest_power_factor_over_relaxation_time_1e10_W_per_m_K2_s": {"300 K": 3.3}, "doping_at_that_power_factor_per_cm3": {"300 K": 5e+19}, "seebeck_coefficient_at_that_power_factor_microvolt_per_K": {"300 K": -101}}, "gap_of_these_bands_eV": 5.0}, "ground_state": {"method": "r²SCAN", "program": "dft", "energy_above_hull_meV_per_atom": 0, "magnetic_order": "none"}, "notes_on_the_results": {"notes": ["The bands have a gap of 5.00 eV, against a gap of 4.99 eV without spin–orbit coupling.", "Within 0.3 eV of their bottom, the conduction bands have minima at Γ (one valley), at Γ (one valley, 0.15 eV higher), at the zone-boundary point k = (0.5, 0.5, −0.5) (one valley, 0.19 eV higher) and at the zone-boundary point k = (0.5, 0.5, −0.5) (one valley, 0.21 eV higher). Here k is in the reciprocal axes of the conventional cell. Valleys with a barrier of under 15 meV between them count as one. Where two bands cross, the interpolation can make the crossing look like a valley.", "The sums count the calculated bands' states within 1.2 eV of the band edges, with BoltzTraP2's limit on the Fermi function's argument (fd._FD_XMAX) set to 60. For the second set, our script finds the mean squared velocity at each energy in bins of 0.005 meV, on up to eight randomly shifted k-meshes.", "BoltzTraP2 interpolated the bands from 739 k-points that symmetry leaves distinct, and misses further points near the edges by about 1 meV. The crystal's lattice planes lie up to 8.1 Å apart, so each k-point near a band edge was put on a line of 12 across the zone, at right angles to those planes. As a check, the sums were repeated with lines of half as many, and with a Fourier series that is smoother from one line to the next, each time with other random shifts. That changes the given tables of Seebeck coefficients and conductivities by 1% or less, with a coefficient's size taken as at least 86 μV/K and at most 500.", "The highest power factor is sought among the dopings of 10¹⁷ to 10²¹ per cm³ that give the coefficient the carriers' own sign, and leave the Fermi level within 0.5 eV of the gap. At 300 K its coefficient is under 100 μV/K in size, so the carriers' own conduction of heat would leave a poor thermoelectric.", "The remaining notes are on the crystal's structure and ground state.", "Learned potentials relaxed some other structures of this formula and put them higher, and DFT didn't calculate them, so one may still be lower."]}, "run_times": {"this_property": ["r²SCAN+SOC single point with band energies, 4 runs (20 atoms, 36 k-points): from 21 s (bands at 46 k-points) to 2.0 min (bands at 109 k-points) on 16 vCPUs, summing to 4.2 min.", "r²SCAN+SOC single point with band energies, 3 runs (20 atoms, 36 k-points): from 65 s (bands at 155 k-points) to 3.0 min (bands at 156 k-points) on 16 vCPUs (Intel Xeon), summing to 6.6 min.", "BoltzTraP2, band interpolation and Boltzmann transport, 3 runs (20 atoms, 20 bands): from 24 s (451 irreducible k-points) to 26 s (739 irreducible k-points) on 4 vCPUs (Intel Xeon), summing to 74 s.", "BoltzTraP2, band interpolation and search for valleys (20 atoms, 20 bands, 279 irreducible k-points): 4 s on 4 vCPUs (AMD EPYC).", "Together these used 3.0 vCPU-hours."]}}